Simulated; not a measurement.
{"formula": "Rb2PtCl4F2", "space_group": "I4/mmm", "property": "Bader charges", "method": {"name": "r²SCAN+rVV10, with Bader's analysis of the density", "program": "our DFT code", "known_error": "In our tests on over 100 crystals, our DFT code's and VASP's mean charges of an element differed by 0.01 e in the median, and by about 0.3 e at most, in perchlorates, where our DFT code's match a calculation with all the electrons."}, "notes": ["A Bader charge is not an oxidation state: in a salt it's usually smaller, and in an alloy it also counts how the atoms share the space.", "Our own script averages the atoms' charges, and gives any maximum of the density on a bond between two like atoms of a non-metal or metalloid to those atoms.", "The values leave out spin–orbit coupling.", "The remaining notes are on the crystal's structure and ground state.", "In our tests on compounds of Rh, Ir, Pd, Pt or Au with oxygen or a halogen, the gap in r²SCAN+rVV10 was typically 30 to 50% narrower than HSE06's, which may itself be too wide.", "With spin–orbit coupling a gap in r²SCAN+rVV10 is usually too narrow, so it needn't be nearer the real one than the gap without."], "structure": {"cell": {"a": 6.733, "c": 9.53}, "sites": [["Rb", "4d", 0, 0.5, 0.25], ["Pt", "2a", 0, 0, 0], ["Cl", "8h", 0.2434, 0.2434, 0], ["F", "4e", 0, 0, 0.2061]], "relaxed_in": "r²SCAN+rVV10", "starting_structure": "a calculated one, made by putting other elements into a structure from the Materials Project or the Crystallography Open Database and relaxing it with the learned potential PET-OMat"}, "values": {"mean_charges_e": {"Rb": 0.88, "Pt": 1.38, "Cl": -0.47, "F": -0.64}, "mean_basin_volumes_Å3": {"Rb": 26.5, "Pt": 13.4, "Cl": 28.4, "F": 17.5}}, "ground_state": {"method": "r²SCAN+rVV10", "program": "our DFT code", "energy_above_hull_meV_per_atom": 43, "magnetic_order": "none"}, "run_times": {"this_property": ["Our DFT code, r²SCAN+rVV10 single point with Bader charges (9 atoms, 200 k-points): 30 s on 4 vCPUs (Intel Xeon)."]}}